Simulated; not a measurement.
{"formula": "C20H14CuO10", "space_group": "P-1", "property": "orbital make-up of the electronic states", "method": {"name": "r²SCAN+rVV10, with Löwdin's projections of the states", "program": "our DFT code", "known_error": "In our tests on 61 crystals, our DFT code and VASP agreed within 0.05 eV on a centre and 1 point on a share nine times in ten, but another choice of orbitals often changes a share by 10 to 60% of itself, and typically moves a centre by 0.1 eV, or by 0.3 for an early metal's d and 0.7 for a metal's p."}, "notes": ["Our DFT code projects the states on free atoms' orbitals, made orthogonal by Löwdin's method, and our own script averages over energy, so counts and shares are approximate.", "A shell's centre is the mean energy of the middle 80% of its filled states, over all its element's atoms, and its marks are the means around their 10% and 90% points. Its count includes its share of the bonds, so a formally empty shell has one too.", "Energies are from the valence-band top, and states are counted down to −12 eV. A shell may have gaps between its marks, so its centre is a mean and needn't be a level. Weight in a distant band can pull a mark far out, and the centre too.", "The shares of the highest filled and the lowest empty state are means over any states that are degenerate with them. Those within 0.3 eV can differ, since a flatter band nearby can outweigh that state.", "The rest of the states lies in shells that aren't named, such as most elements' outer s, or in no orbital, as between the atoms. Most metals' empty p shells aren't projected on, so their neighbours' counts and shares take in part of that weight.", "The remaining notes are on the crystal's structure and ground state.", "r²SCAN binds monovalent Cu in oxides too weakly against divalent Cu and the metal, by about 0.1 eV for each Cu atom in our test against measurement. So it makes Cu₂O unstable against CuO and Cu, though the real one is stable.", "Without a U, the gap in r²SCAN+rVV10 of a compound with moments on an open d shell can be several times too narrow.", "r²SCAN+rVV10 can choose the wrong magnetic order, or give one to a crystal that really has none."], "caution": "Some of these results are doubtful; see the notes after them.", "values": {"filled_shells": {"Cu 3d": {"electrons_per_atom": 9.2, "centre_eV": -1.96, "lower_mark_eV": -4.6, "upper_mark_eV": -0.5}, "H 1s": {"electrons_per_atom": 0.6, "centre_eV": -6.52, "lower_mark_eV": -10.1, "upper_mark_eV": -3.6}, "C 2p": {"electrons_per_atom": 2.5, "centre_eV": -5.49, "lower_mark_eV": -10.0, "upper_mark_eV": -1.5}, "O 2p": {"electrons_per_atom": 4.6, "centre_eV": -4.54, "lower_mark_eV": -8.4, "upper_mark_eV": -1.5}}, "shares_within_0.3_eV_of_the_valence_band_top_percent": {"Cu 3d": 67, "O 2p": 24, "C 2p": 5, "the rest": 4}, "shares_within_0.3_eV_of_the_conduction_band_bottom_percent": {"Cu 3d": 66, "O 2p": 27, "C 2p": 1, "the rest": 5}, "shares_of_the_highest_filled_state_percent": {"Cu 3d": 64, "O 2p": 25, "C 2p": 6, "the rest": 4}, "shares_of_the_lowest_empty_state_percent": {"Cu 3d": 66, "O 2p": 25, "C 2p": 3, "H 1s": 1, "the rest": 5}, "other_spins_edge_below_the_valence_band_top_eV": 0.45, "other_spins_edge_above_the_conduction_band_bottom_eV": 0.42, "top_and_bottom_have_opposite_spins": false}, "structure": {"cell": {"a": 6.509, "b": 6.666, "c": 10.392, "alpha": 84.26, "beta": 89.56, "gamma": 65.91}, "sites": [["Cu", "1a", 0, 0, 0], ["H", "2i", 0.1383, 0.2935, 0.9361], ["H", "2i", 0.0861, 0.3099, 0.4616], ["H", "2i", 0.125, 0.5983, 0.0711], ["H", "2i", 0.1548, 0.3089, 0.698], ["H", "2i", 0.1556, 0.8085, 0.3716], ["H", "2i", 0.229, 0.2924, 0.2377], ["H", "2i", 0.4648, 0.7549, 0.2203], ["C", "2i", 0.2151, 0.7989, 0.7518], ["C", "2i", 0.2492, 0.2878, 0.4998], ["C", "2i", 0.2883, 0.2862, 0.6303], ["C", "2i", 0.3224, 0.7793, 0.407], ["C", "2i", 0.3647, 0.7745, 0.5382], ["C", "2i", 0.3923, 0.2682, 0.2772], ["C", "2i", 0.4224, 0.2597, 0.4128], ["C", "2i", 0.4353, 0.7577, 0.8042], ["C", "2i", 0.479, 0.7489, 0.9463], ["C", "2i", 0.5029, 0.2516, 0.6767], ["O", "2i", 0.0065, 0.2723, 0.9044], ["O", "2i", 0.0449, 0.8273, 0.8113], ["O", "2i", 0.1918, 0.8055, 0.6195], ["O", "2i", 0.3252, 0.8611, 0.0179], ["O", "2i", 0.3239, 0.3684, 0.0103]], "relaxed_in": "r²SCAN+rVV10", "starting_structure": "a measured one from the Crystallography Open Database"}, "ground_state": {"method": "r²SCAN+rVV10", "program": "our DFT code", "energy_above_hull_meV_per_atom": 193, "magnetic_order": "ferromagnetic", "kind_of_order_is_decided_in_this_method": false}, "notes_on_the_results": {"notes": ["What a shell has below the lowest energy that is counted, as in the 2s bands of N, O and F, is left out, so its count can be short. That limit may run through a band here, so the marks and centres of H 1s and C 2p may depend on it.", "The remaining notes are on the crystal's structure and ground state.", "The magnetic order is undecided, since the lowest states are too close to rank with confidence.", "The gap depends on the order: in r²SCAN+rVV10 and on the same k-points, another state, with opposed spins and no net moment, has a gap that is 0.06 eV wider."]}, "run_times": {"this_property": ["Our DFT code, r²SCAN+rVV10 single point with density of states (45 atoms, 60 k-points, 540-point k-mesh for the density of states, spin-polarised): 8.0 min on 16 vCPUs (AMD EPYC)."]}}